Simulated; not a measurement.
{"formula": "La3Mn4CmO12", "space_group": "Pm", "property": "relaxed structure and formation energy", "method": {"name": "r²SCAN+U (U = 1.7 eV on Mn)", "program": "dft", "known_error": "On oxides and halides with a U in our tests, it missed measured formation enthalpies by 0.03 eV per atom and volumes by 1% on average."}, "notes": ["DFT took every step of the relaxation. No distortion of lower symmetry was looked for, except any that an order of spins or orbitals brings, so the crystal may be unstable against one.", "The values with spin–orbit coupling rest on a further run, with no atom moved and the spins started along c. All the others leave it out. With Pa to Cm we haven't tested the coupling's effect on the formation energy against measurement, and it can differ much between functionals and between programs.", "The hull is built from a list of measured and predicted phases of these elements, in the same method. Most of those were relaxed by a learned potential and then loosely by DFT, which in a few left the potential's cell as it was.", "The energies of the metals with a U, and of O₂, F₂ and Cl₂, each have a shift that is fitted to measured formation enthalpies.", "The density takes Cm's mass number as 247.", "A label such as La1 counts that element's sites, in the structure's order.", "Our list of phases has no other structure of this formula, so none was compared.", "Nearly all the compounds of Cm from which the hull is built are copies of like elements' compounds, so a missing competing phase is likelier than usual.", "Curium has no stable isotope, so this crystal is radioactive.", "r²SCAN+U can choose the wrong magnetic order, or give one to a crystal that really has none."], "caution": "Some of these results are doubtful; see the notes after them.", "structure": {"cell": {"a": 5.512, "b": 7.768, "c": 5.678, "beta": 90.12}, "sites": [["La", "1a", 0, 0, 0], ["La", "1a", 0.4823, 0, 0.4972], ["La", "1b", 0.5, 0.5, 0.5894], ["Mn", "2c", 0.4908, 0.2518, 0.0431], ["Mn", "2c", 0.9924, 0.2509, 0.5444], ["Cm", "1b", 0.9797, 0.5, 0.0983], ["O", "1a", 0.5669, 0, 0.0545], ["O", "1a", 0.9151, 0, 0.5595], ["O", "1b", 0.0681, 0.5, 0.5197], ["O", "1b", 0.4005, 0.5, 0.0288], ["O", "2c", 0.2134, 0.2104, 0.2441], ["O", "2c", 0.2728, 0.2104, 0.7425], ["O", "2c", 0.7158, 0.2917, 0.3396], ["O", "2c", 0.7737, 0.2965, 0.8474]], "relaxed_in": "r²SCAN+U (U = 1.7 eV on Mn)", "before_relaxation": {"source": "a guess, made by putting other elements into another crystal's structure, with its cell estimated from like compounds, by learned potentials and a fit to DFT's volumes", "space_group": "Pm", "cell": {"a": 5.496, "b": 7.789, "c": 5.578, "beta": 90.03}, "sites": [["La", "1a", 0, 0, 0], ["La", "1a", 0.4809, 0, 0.4979], ["La", "1b", 0.5007, 0.5, 0.5973], ["Mn", "2c", 0.4907, 0.2513, 0.0472], ["Mn", "2c", 0.9914, 0.2507, 0.5482], ["Cm", "1b", 0.9793, 0.5, 0.1043], ["O", "1a", 0.572, 0, 0.0642], ["O", "1a", 0.9086, 0, 0.5653], ["O", "1b", 0.0737, 0.5, 0.5247], ["O", "1b", 0.4009, 0.5, 0.0294], ["O", "2c", 0.2085, 0.2086, 0.2435], ["O", "2c", 0.2747, 0.2074, 0.7428], ["O", "2c", 0.7116, 0.2949, 0.3485], ["O", "2c", 0.7751, 0.2964, 0.8533]]}}, "values": {"formation_energy_eV_per_atom": -2.974, "energy_above_hull_meV_per_atom": 6, "band_gap_eV": 0.0, "states_at_fermi_level_per_eV_per_atom": 0.1, "unenhanced_sommerfeld_coefficient_mJ_per_K2_per_mol_of_atoms": 0.24, "density_g_per_cm3": 7.35, "volume_Å3_per_atom": 12.15, "magnetic_order": "ferrimagnetic", "kind_of_order_is_decided_in_this_method": false, "net_moment_μB_per_formula_unit": 9.0, "formation_energy_with_spin_orbit_eV_per_atom": -2.97, "band_gap_with_spin_orbit_eV": 0.0, "states_at_fermi_level_with_spin_orbit_per_eV_per_atom": 0.1, "dimensions_of_bonding": 3, "is_polar": true, "nearest_neighbours_Å": {"Mn–O": 1.94, "Cm–O": 2.35, "La–O": 2.41}, "neighbours": {"La1 and La3": "8 O at 2.41 to 2.76 Å [2 more O at 3.14 to 3.23 Å]", "La2": "10 O (8 at 2.41 to 2.76 and 2 at 3.15 to 3.20 Å) [2 more O at 3.44 Å]", "Mn1 and Mn2": "6 O at 1.94 to 2.13 Å [MnO₆ octahedron, uneven bonds]", "Cm": "8 O at 2.35 to 2.72 Å [1 more O at 3.22 Å]", "O1": "2 Mn at 2.00 Å (155° apart) and 4 La (2 at 2.41 to 2.56 and 2 at 3.14 to 3.20 Å)", "O2": "2 Mn at 2.00 Å (155° apart) and 2 La at 2.41 and 2.54 Å", "O3 and O4": "2 Mn at 1.98 to 1.99 Å (151 to 154° apart), 1 La at 2.41 to 2.56 Å and 1 Cm at 2.35 to 2.44 Å", "O5": "2 Mn at 1.94 and 2.12 Å (155° apart), 2 La at 2.44 and 2.63 Å and 1 Cm at 2.72 Å", "O6": "2 Mn at 1.94 and 2.11 Å (154° apart) and 3 La (1 at 2.44, 1 at 2.66 and 1 at 2.72 Å)", "O7": "2 Mn at 1.94 and 2.11 Å (156° apart), 2 La at 2.46 and 2.76 Å and 1 Cm at 2.57 Å", "O8": "2 Mn at 1.95 and 2.13 Å (152° apart), 1 Cm at 2.41 Å and 2 La at 2.63 and 2.76 Å"}, "shortest_distances_of_other_pairs_Å": {"Mn–Cm": 3.19, "La–Mn": 3.22, "La–Cm": 3.85, "Mn–Mn": 3.86, "La–La": 3.87}, "lowest_mixture_of_other_formulas": [{"formula": "LaMnO3", "space_group": "Pnma", "share_of_atoms": 0.75, "formation_energy_eV_per_atom": -3.01, "structure_is_from": "the Materials Project"}, {"formula": "MnCmO3", "space_group": "Pnma", "share_of_atoms": 0.25, "formation_energy_eV_per_atom": -2.889, "structure_is_by_analogy": true}], "energy_above_that_mixture_meV_per_atom": 6}, "notes_on_the_results": {"notes": ["The states at the Fermi level are averaged over about 0.1 eV. Its bands overlap so little that this average may be what gives it most of them, so they and the Sommerfeld coefficient are only rough.", "Through its 8 O, La1 shares faces with 1 La and 2 Mn, edges with 2 La, 4 Mn and 2 Cm, and corners with 5 La and 2 Mn. Through its 10 O, La2 shares faces with 1 La and 4 Mn, edges with 4 La and 4 Mn, and corners with 5 La and 4 Cm. Through its 8 O, La3 shares faces with 2 Mn, edges with 2 La, 4 Mn and 2 Cm, and corners with 4 La, 2 Mn and 2 Cm. Through its 6 O, Mn1 shares faces with 2 La, edges with 3 La and 2 Cm, and corners with 1 La and 6 Mn (Mn–O–Mn 151 to 156°). Through its 6 O, Mn2 shares faces with 2 La and 1 Cm, edges with 3 La, and corners with 1 La, 6 Mn (Mn–O–Mn 152 to 156°) and 1 Cm. Through its 8 O, Cm shares faces with 2 Mn, edges with 4 La and 4 Mn, and corners with 6 La and 2 Mn.", "The formation energy is relative to double hcp La, Mn's fitted energy, antiferromagnetic distorted double hcp Cm and O₂'s fitted energy.", "The relaxed crystal is itself among the listed phases, one built by analogy with a form of La₃NdMn₄O₁₂.", "The magnetic order is undecided, since the lowest states are too close to rank with confidence.", "The gap depends on the order: in r²SCAN+U and on the same k-points, another state, with opposed spins and no net moment, has a gap of 0.70 eV.", "Occupations of the d shells' natural orbitals, out of 1 for each spin, with U = 1.7 eV on Mn: Mn1, majority 1.00, 0.99 × 2, 0.90, 0.60 and minority 0.21, 0.16, 0.08, 0.07, 0.06; Mn2, majority 1.00, 0.99 × 2, 0.90, 0.60 and minority 0.21, 0.15, 0.08, 0.07, 0.06.", "The electrons with a U may settle in several states, and this is the lowest that a search found in this cell.", "It has no gap, as the valence and conduction bands overlap, by at least 0.18 eV.", "With spin–orbit coupling it has no gap, as the valence and conduction bands, of both spins together, overlap by at least 0.18 eV. Without it there is none, as they overlap by at least 0.18 eV. The two overlaps come from different k-points, so a change in them needn't all be the coupling's.", "The crystal comes out as a metal with its U, which suits insulators: a U favours moments, and an order of charges or orbitals that would open a gap can be missed."]}, "run_times": {"relaxation_and_ground_state": ["r²SCAN+U single point, 4 runs (20 atoms, spin-polarised): from 65 s (24 k-points, light settings) to 2.5 min (36 k-points) on 4 vCPUs (Intel Xeon), summing to 6.7 min.", "r²SCAN+U single point, 48 runs (spin-polarised): from 54 s (40 atoms, 54 k-points, light settings) to 7.6 min (40 atoms, 196 k-points) on 16 vCPUs (Intel Xeon), summing to 89 min.", "r²SCAN+U search for the lowest filling of the orbitals, 2 runs (20 atoms, 12 k-points, spin-polarised, light settings): 59 s to 2.9 min each on 4 vCPUs (Intel Xeon).", "r²SCAN+U relaxation, 8 runs (spin-polarised): from 8.9 min (20 atoms, 72 k-points, 11 steps) to 23 min (40 atoms, 36 k-points, 9 steps) on 16 vCPUs (Intel Xeon), summing to 1.8 h.", "r²SCAN+U single point with band energies, 4 runs (20 atoms, 392 k-points, spin-polarised): from 4.4 min (bands at 34 k-points) to 7.8 min (bands at 272 k-points) on 16 vCPUs (Intel Xeon), summing to 25 min.", "r²SCAN+U single point with density of states (20 atoms, 84 k-points, 672-point k-mesh for the density of states, spin-polarised): 2.2 min on 16 vCPUs (Intel Xeon).", "r²SCAN+U+SOC single point with density of states (20 atoms, 84 k-points, 672-point k-mesh for the density of states): 11 min on 32 vCPUs (Intel Xeon).", "r²SCAN+U+SOC single point with band energies (20 atoms, 84 k-points, bands at 23 k-points): 7.6 min on 16 vCPUs (Intel Xeon).", "Together these used 69 vCPU-hours."]}}